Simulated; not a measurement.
{"subject": "Diffusion of one Nb adatom at a B step (with a triangular microfacet) of Au(111)", "series": ["Adatoms at a B step (with a triangular microfacet) of Au(111), in which the adatom changes", "Nb adatoms at a B step (with a triangular microfacet) of metals' close-packed faces, in which the substrate's metal changes"], "substrate": "The cell has Au₉₆ and one adatom, in 11.60 × 13.60 Å at 90°, and is 25.6 Å high. It was cut from the fcc crystal (a = 4.101 Å in r²SCAN+rVV10), with close-packed rows along x, and its lowest 48 atoms are held. The slab is the vicinal (3 3 2) face, whose straight steps have no kinks and lie only five or six rows apart. The clean slab was relaxed in each semilocal method, also from one random shake, which found nothing lower by over 0.02 eV. No other reconstruction was tried, whatever the real face does.", "method": {"r²SCAN+rVV10": "Plane-wave PAW in the DFT code, with a cutoff of 450 eV (the middle of a smooth one), 3 × 3 k-points centred on Γ, Gaussian smearing of 0.15 eV extrapolated to zero, and a dipole correction. Spin is collinear, with a free moment. Each site and saddle is converged to 0.03 eV/Å on DFT's own forces, and each saddle's DFT curvature along its path is negative or nearly zero, unless a doubt says otherwise. Forces had an SCF tolerance of 1e-6 eV an atom, which is looser than the default. Each energy had the default, and the program's search for lower electronic states.", "PBEsol": "Converged in the same way at its own lattice constant (-0.4%), with a cutoff of 420 eV. Its points began at r²SCAN+rVV10's, and it had no search of its own for other sites or paths.", "RPBE": "Converged in the same way at its own lattice constant (+2.4%), with a cutoff of 420 eV. Its points began at r²SCAN+rVV10's, and it had no search of its own for other sites or paths.", "search": "The learned potential PET-MAD-S v1.6.0 and then PET-OMat-S v1.0.0, corrected to this case's 31 r²SCAN+rVV10 points, proposed the structures. From 19 unlike places it found 5 sites and traced 6 paths between sites. Exchange with the surface's atoms isn't covered. Every energy here is DFT's, but which sites a saddle joins, and the stability of each point in other directions, rest on that corrected potential.", "left_out": "The energies have no zero-point or thermal part, and no spin–orbit coupling. The cell is neutral, and the surface has no defects but those named."}, "known_errors": ["Against 5 measured barriers along steps, r²SCAN+rVV10's median error is 35% (0.27 eV), and against 10 measured Ehrlich–Schwoebel barriers it is 0.15 eV (120% of their mean size), with 0.68 eV the worst. PBEsol's are 39% and 136%, and RPBE's 30% and 98%. Always guessing the median measured value would err by 18% and 0.05 eV (44%), so both miss our marks. It was noticed afterwards that one measured descent probably counts from a trap at the step's brink. Counted so, r²SCAN+rVV10's median error falls to 0.10 eV (85%), which still misses. Real steps have kinks, at which descent can be easier. On flat faces, mostly of metals, r²SCAN+rVV10's barriers have a median error of 26% against 87 measurements, which misses our mark of 20%.", "Against 26 measured adsorption energies of metal atoms, nearly all on metals, r²SCAN+rVV10's median error is 26% (0.53 eV; always guessing the measured median gives 15%), and it binds too strongly in 21. That misses our mark of 10%.", "A harder search from other starts, begun on another potential, was made for 7 random cases of this sort (1 slower one had not ended, and may do worse). It changed none of 27 barriers by over 0.03 eV, and 1 more had a value in only one of the searches. Rearranged structures are only met by chance, and it met one over 0.1 eV below the usual search's lowest in none of those cases.", "In 4 random cases at steps, one more layer with a finer k-mesh and more vacuum changed barriers by a mean of 0.02 eV (4% of their mean size) and at most 0.05 eV, and adsorption energies by a mean of 0.01 eV (1% or less of their mean size) and at most 0.01 eV. It changed one case's Ehrlich–Schwoebel barriers by more, from +0.09 to -0.06 eV by a hop, and from -0.07 to -0.16 by exchange. Wider terraces weren't tried. "], "meanings": "An adsorption energy is from the clean slab and the free atom, and is negative where the atom binds. The terrace's hop runs along the step, between the first and second rows behind the edge's own, though here its highest saddle lies between the second and the third in r²SCAN+rVV10, PBEsol and RPBE. A barrier for descending counts from the lowest site at the brink, or from the terrace's if the brink has none. An Ehrlich–Schwoebel barrier is the descent's saddle less that of the terrace's hop. In an exchange the adatom takes the place of an atom of the edge, and pushes it out to the step's foot. Exchange on the terrace and along the foot isn't covered, though on some (100) faces it is the terrace's easier move.", "doubts": ["Some of these results are doubtful; see the notes after them."], "energies_eV": {"adsorption energy in the rearranged structure": {"r²SCAN+rVV10": -5.821}}, "not_found": ["r²SCAN+rVV10 has no barrier for hopping along the step's foot, as its search found no stable site or no path for that.", "r²SCAN+rVV10 has no barrier for descending by a hop, as its search found no stable site or no path for that."], "rates_per_second": {"about": "At 25, 100, 250 and 400 °C, for crossing one copy of that saddle from the site that its barrier counts from, by transition-state theory with no tunnelling or recrossing. Every method takes r²SCAN+rVV10's prefactors, which treat the adatom alone, on a held slab, as a quantum harmonic oscillator. The prefactors haven't been checked against measurements, and an error of 0.1 eV in a barrier changes a rate 49-fold at 25 °C and 5.6-fold at 400 °C.", "hopping on the terrace": {"prefactor": "2.4e12, 2.4e12, 2.4e12, 2.4e12 (from vibrations of 2.3, 3.6 and 4.5 THz at the site, and 3.5 and 4.4 THz across the saddle)", "note": "The barrier is under 3 kT from 400 °C in r²SCAN+rVV10, PBEsol and RPBE. The motion is then no longer by separate hops, and the rate is only a scale.", "r²SCAN+rVV10": "5.4e9, 1.8e10, 7.4e10, 1.6e11", "PBEsol": "8.0e9, 2.5e10, 9.3e10, 1.9e11", "RPBE": "7.4e9, 2.4e10, 8.9e10, 1.9e11", "fastest_over_slowest": "1.5, 1.4, 1.2, 1.2"}}, "sites_and_saddles_in_r²SCAN+rVV10": {"terrace site": {"nearest_neighbours_A": "2 Au at 2.61, 1 Au at 2.82, 1 Au at 2.84", "distance_beyond_the_edge's_row_A": -4.93, "height_over_the_edge's_row_A": 2.08, "most_displaced_atom_of_the_slab": "Au, by 0.36 Å", "adatom's_Bader_charge_e": 1.09, "adatom's_Hirshfeld_moment_muB": 2.48, "cell's_moment_muB": 2.61, "change_in_the_work_function_eV": -0.67, "atoms_around_the_adatom_A": "Nb 0.00 0.00 0.00; Au 1.68 0.42 -1.94; Au -1.68 0.42 -1.94; Au 0.00 -1.93 -2.05; Au 0.00 2.60 -1.14; Au 2.94 -2.02 -2.27; Au -2.94 -2.02 -2.27"}, "saddle on the terrace": {"nearest_neighbours_A": "1 Au at 2.59, 1 Au at 2.62, 1 Au at 2.72", "distance_beyond_the_edge's_row_A": -5.75, "height_over_the_edge's_row_A": 2.07, "most_displaced_atom_of_the_slab": "Au, by 0.27 Å", "adatom's_Bader_charge_e": 1.08, "adatom's_Hirshfeld_moment_muB": 2.48, "cell's_moment_muB": 2.61, "change_in_the_work_function_eV": -0.64, "adatom's_rough_share_of_the_motion_along_the_path": 0.56, "atoms_around_the_adatom_A": "Nb 0.00 0.00 0.00; Au -1.24 1.43 -1.77; Au 0.51 -1.33 -2.20; Au 1.89 1.18 -1.55; Au -2.38 -1.13 -1.93; Au 0.42 3.58 -1.19; Au 3.36 -1.18 -2.10"}, "rearranged structure": {"energy_over_the_terrace_site_eV": -2.12, "nearest_neighbours_A": "1 Au at 2.65, 2 Au at 2.71, 1 Au at 2.77, 2 Au at 2.83, 2 Au at 2.85, 1 Au at 2.98, 1 Au at 2.99", "distance_beyond_the_edge's_row_A": 3.21, "height_over_the_edge's_row_A": -2.12, "most_displaced_atom_of_the_slab": "Au, by 1.86 Å, with its neighbours 2 Au at 2.72, 1 Au at 2.74, 1 Au at 2.78, 1 Nb at 2.85, 1 Au at 2.85, 1 Au at 2.95, 1 Au at 2.99, 1 Au at 3.08 Å", "adatom's_Bader_charge_e": 1.59, "adatom's_Hirshfeld_moment_muB": 0.0, "change_in_the_work_function_eV": 0.1, "atoms_around_the_adatom_A": "Nb 0.00 0.00 0.00; Au 0.00 -2.52 -0.82; Au 1.42 2.26 0.49; Au -1.42 2.26 0.49; Au 0.00 1.67 -2.21; Au 1.47 -1.95 1.43; Au -1.47 -1.95 1.43; Au 2.85 -0.04 0.06; Au -2.85 -0.04 0.06; Au 1.45 -0.78 -2.49; Au -1.45 -0.78 -2.49; Au 2.92 1.66 -2.22; Au -2.92 1.66 -2.22"}}, "clean_surface": {"work_function_eV": {"r²SCAN+rVV10": 5.19, "PBEsol": 5.21, "RPBE": 4.96}}, "free_atom": {"moment_muB": {"r²SCAN+rVV10": 5.0, "PBEsol": 5.0, "RPBE": 5.0}, "has_fractional_occupations_in": ["PBEsol"]}, "notes_on_the_results": {"doubts": ["At the rearranged structure an atom far from the adatom has moved by 1.6 Å, so its energy probably depends on the cell's size."]}, "run_times": ["r²SCAN+rVV10 relaxation of a bulk metal in the DFT code (1 atoms): 8 s on 8 vCPUs (AMD EPYC).", "r²SCAN+rVV10 relaxation of a clean slab (96 atoms): 1,033 s on 16 vCPUs (Intel Xeon).", "search for sites and paths on the learned potential PET-MAD-S v1.6.0 (97 atoms): 333 s on 8 vCPUs (Intel Xeon).", "r²SCAN+rVV10 single points that steer the search in the DFT code, 8 runs (97 atoms): 22 to 39 s each on one H100.", "search for sites and paths on the learned potential PET-OMat-S v1.0.0, corrected to the DFT points so far, 5 runs (97 atoms): 207 to 457 s each on 8 vCPUs (AMD EPYC, Intel Xeon).", "r²SCAN+rVV10 points that settle a minimum, and its search for lower states, in the DFT code, 2 runs (97 atoms): 74 to 78 s each on one H100.", "r²SCAN+rVV10 points that settle a saddle, and its search for lower states, in the DFT code, 4 runs (97 atoms): 89 to 140 s each on one H100.", "r²SCAN+rVV10 single point of a clean slab, with the search for lower states, in the DFT code (96 atoms): 1,670 s on 16 vCPUs (Intel Xeon).", "r²SCAN+rVV10 states of a free atom in the DFT code (1 atoms): 89 s on 8 vCPUs (AMD EPYC).", "r²SCAN+rVV10 single points for the adatom's vibrations in the DFT code, 2 runs (97 atoms): 89 to 96 s each on one H100.", "PBEsol relaxation of a bulk metal in the DFT code (1 atoms): 7 s on 8 vCPUs (AMD EPYC).", "PBEsol relaxation of a clean slab, 2 runs (96 atoms): 101 to 1,015 s each on 16 vCPUs (Intel Xeon, Intel Xeon 6975P-C).", "PBEsol single point of a clean slab, with the search for lower states, in the DFT code (96 atoms): 1,478 s on 16 vCPUs (Intel Xeon).", "PBEsol states of a free atom in the DFT code (1 atoms): 28 s on 8 vCPUs (AMD EPYC).", "PBEsol points that settle a minimum, and its search for lower states, in the DFT code (97 atoms): 58 s on one H100.", "PBEsol points that settle a saddle, and its search for lower states, in the DFT code, 2 runs (97 atoms): 51 to 55 s each on one H100.", "RPBE relaxation of a bulk metal in the DFT code (1 atoms): 7 s on 8 vCPUs (AMD EPYC).", "RPBE relaxation of a clean slab, 2 runs (96 atoms): 78 to 1,030 s each on 16 vCPUs (AMD EPYC, Intel Xeon Platinum 8488C).", "RPBE single point of a clean slab, with the search for lower states, in the DFT code (96 atoms): 596 s on 16 vCPUs (Intel Xeon).", "RPBE states of a free atom in the DFT code (1 atoms): 17 s on 8 vCPUs (AMD EPYC).", "RPBE points that settle a minimum, and its search for lower states, in the DFT code (97 atoms): 45 s on one H100.", "RPBE points that settle a saddle, and its search for lower states, in the DFT code, 2 runs (97 atoms): 58 to 83 s each on one H100."]}